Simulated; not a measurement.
{"formula": "HfPd4Au2", "space_group": "P1", "property": "Mössbauer parameters", "of": {"nucleus": "197Au"}, "method": {"name": "r²SCAN", "program": "dft", "known_error": "Those of linear gold(I) were 11 to 38% too small, and those of square-planar gold(III) up to 1.9 mm/s off, most of all where the measured one is near zero."}, "notes": ["Spin–orbit coupling is left out, which can move the gradients at and beside Hf and Au. In our tests it moved some heavy elements' by next to nothing, and Bi's in Bi₂Se₃ by over half.", "Where the asymmetry is near 1, the signs and Vzz's axis say little."], "values": {"sites": {"Au1": {"isomer_shift_mm_per_s": null, "quadrupole_splitting_mm_per_s": -1.24, "Vzz_1e21_V_per_m2": -11.4, "asymmetry": 0.4, "Vzz_axis": "at 38° to its shortest bond (to Pd)"}, "Au2": {"isomer_shift_mm_per_s": null, "quadrupole_splitting_mm_per_s": 1.07, "Vzz_1e21_V_per_m2": 8.85, "asymmetry": 0.95, "Vzz_axis": "at 50° to its shortest bond (to Pd)"}, "Au3": {"isomer_shift_mm_per_s": null, "quadrupole_splitting_mm_per_s": 1.61, "Vzz_1e21_V_per_m2": 14.1, "asymmetry": 0.68, "Vzz_axis": "towards a neighbouring Hf"}, "Au4": {"isomer_shift_mm_per_s": null, "quadrupole_splitting_mm_per_s": 1.37, "Vzz_1e21_V_per_m2": 12.5, "asymmetry": 0.45, "Vzz_axis": "along its bonds to Au and Hf"}}}, "structure": {"cell": {"a": 5.66, "b": 6.367, "c": 6.97, "alpha": 111.48, "beta": 91.09, "gamma": 102.51}, "sites": [["Hf", "1a", 0, 0, 0], ["Hf", "1a", 0.4052, 0.6987, 0.5784], ["Pd", "1a", 0.0533, 0.2735, 0.44], ["Pd", "1a", 0.1975, 0.8488, 0.295], ["Pd", "1a", 0.2673, 0.1135, 0.7179], ["Pd", "1a", 0.3404, 0.4142, 0.1513], ["Pd", "1a", 0.4877, 0.9865, 0.008], ["Pd", "1a", 0.5461, 0.2866, 0.4438], ["Pd", "1a", 0.7657, 0.1216, 0.722], ["Pd", "1a", 0.91, 0.7027, 0.5841], ["Au", "1a", 0.1282, 0.5594, 0.8683], ["Au", "1a", 0.6273, 0.5549, 0.8664], ["Au", "1a", 0.6994, 0.8544, 0.2993], ["Au", "1a", 0.8389, 0.4088, 0.1576]], "relaxed_in": "r²SCAN", "starting_structure": "a calculated one from the Alexandria database"}, "ground_state": {"method": "r²SCAN", "program": "dft", "energy_above_hull_meV_per_atom": 45, "magnetic_order": "none"}, "notes_on_the_results": {"notes": ["The parameters are for atoms at rest. Velocities are for the γ ray of 77.3 keV. The splitting has the sign of eQVzz, for the ground level's tabulated quadrupole moment Q of +547 mb (Stone, IAEA, INDC(NDS)-0833, 2021). A site's number counts its element's sites in the structure's order.", "At Au1 the isomer shift comes out as +2.18 mm/s.", "At Au2 the isomer shift comes out as +1.72 mm/s.", "At Au3 the isomer shift comes out as +2.38 mm/s.", "At Au4 the isomer shift comes out as +1.56 mm/s.", "By Löwdin's projections in the DFT code, Au1's d orbitals hold 9.65 electrons, and dxy + dx²−y² − (dxz + dyz)/2 − dz² is −0.03, with z along the axis of Vzz; Au3's d orbitals hold 9.67 electrons, and dxy + dx²−y² − (dxz + dyz)/2 − dz² is +0.07, with z along the axis of Vzz; Au4's d orbitals hold 9.69 electrons, and dxy + dx²−y² − (dxz + dyz)/2 − dz² is +0.07, with z along the axis of Vzz. These counts move charge from anions to cations, so they compare only between sites with like neighbours, and to about 0.03 electron. A positive imbalance makes Vzz more positive, but uneven p orbitals, which aren't counted, often outweigh it.", "The isomer shift is against a source in Pt, from the density at the nucleus by a straight line that is fitted to the measured shifts of 12 sites. It misses those by nearly a fifth of their range, so the shift isn't given as a value."]}, "run_times": {"this_property": ["r²SCAN single point with electric field gradients (14 atoms, 864 k-points): 3.8 min on 16 vCPUs (Intel Xeon).", "r²SCAN single point with electric field gradients on a coarser k-mesh as a check (14 atoms, 432 k-points): 2.9 min on 16 vCPUs (Intel Xeon).", "r²SCAN single point (14 atoms, 432 k-points): 2.8 min on 16 vCPUs (Intel Xeon).", "Together these used 2.5 vCPU-hours."]}}